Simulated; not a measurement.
{"material": "amorphous HfO₂", "defect": "F in place of O", "method": "These results are calculated by density functional theory, in the hybrid HSE06 unless a key names another functional. The film is modelled by 6 periodic cells, with no surface, which were chosen from 12 for a low energy and a wide gap. First the learned potential PET-MAD-S 1.6 quenched them from the melt at about 70 K/ps, with springs to keep hot anions from pairing. r²SCAN then aged each by keeping whichever of over 100 local disturbances lowered it, and r²SCAN+rVV10 relaxed it to zero stress. Plain r²SCAN then relaxed its atoms once more. Each site is a random O atom of a cell. The film only relaxes about the defect, and isn't melted or annealed with it, so an impurity that was there during growth may be bonded otherwise. Our plane-wave PAW DFT code relaxed each charge at fixed volume and spin, first in r²SCAN (500 eV) from distorted starts and from the neighbouring charges' structures, and then in HSE06 (450 eV) from the best of those, at Γ. Spin–orbit coupling and zero-point motion are left out. Charged cells have Kumagai and Oba's correction, and vertical levels that of Gake et al., both in our own code, with the film's dielectric constants from perturbation theory in r²SCAN, at Γ in one to three of its cells.", "known_error": "In our tests, mostly on vacancies, H and main-group guests in oxides and nitrides, a site's thermodynamic level in HSE06 moved by 0.05 eV in VASP at the same structures (root mean square), by 0.2 in a cell four times as large, and by 0.2 with 60% more starts, which moved a mean of six sites by 0.1. Most hardly moved, and a few by 1 eV or more. Those starts moved HSE06's vertical levels by 0.4 eV, and formation energies in both HSE06 and r²SCAN by 0.2, apart from two sites in Si₃N₄. Where we compared them, HSE06's gaps of such cells lay from about 1.5 eV under measured ones (SiO₂ and AlN) to about 1 over (Nb₂O₅), so whether a level near an edge is in a real film's gap isn't settled.", "check_against_measurements": "In HSE06, eleven vertical levels in amorphous oxides were 0.9 eV from measured absorption, photoemission and detrapping energies (root mean square), which misses our bar of 0.6, though an absorption also has the attraction that these leave out. The error in a change was 1.2 eV, against 2.1 for predicting none. HSE06's thermodynamic levels in two silicate glasses failed against redox potentials in melts: under 80% of pairs were in order, and changes were worse than predicting none. A melt compensates each charge and these cells don't, and the errors follow the defect's charge, by about 1 eV for each unit.", "definitions": "A level is the Fermi level at which two relaxed charges are equal in energy, whatever barrier lies between them. A vertical level keeps the atoms of its first charge, and has no attraction between electron and hole. Each method's edges are its own highest filled and lowest empty levels of the same cell with nothing added. They can be tail states, and they and the film's own traps can lie on the miscoordinated atoms that a fast quench leaves. U is the level at which a charge gains an electron less that at which it loses one. It is given only at sites where every carrier is on or beside the defect, so its mean needn't be the difference of the mean levels. A carrier counts as spread if under about half of it lies in a sphere of 15 atoms' volume. So small a cell can't hold a shallow, hydrogen-like state. A state with no unpaired electron is spin-restricted. Each method has its own state of each charge, which is the lowest that it found, except that one with a spread carrier has to be 0.7 eV lower to count, and one with a carrier trapped elsewhere 0.5 eV. Charges that weren't tried can be lower, as the film itself can trap further carriers. A bond is any contact within 0.45 Å of the covalent radii's sum that no third atom bridges at over 80°. Formation energies have the Fermi level at the method's own valence edge, and exchange atoms with F₂ molecules and O₂ molecules. They leave out what the glass itself gained, where undoing the defect shows a gain.", "charges_tried": ["+1", "0", "−1"], "sites": 6, "levels": [{"charges": "+1/0", "above_valence_edge_in_hse06_ev": {"mean": 4.89, "standard_deviation": 0.38, "sites": 6}, "below_conduction_edge_in_hse06_ev": {"mean": 0.73, "standard_deviation": 0.28, "sites": 6}, "above_valence_edge_by_site_in_hse06_ev": [4.86, 4.23, 5.04, 4.73, 5.31, 5.15], "above_valence_edge_where_all_carriers_are_on_or_beside_the_defect_in_hse06_ev": {"mean": 5.17, "standard_deviation": 0.14, "sites": 3}, "above_valence_edge_in_r2scan_ev": {"mean": 4.06, "standard_deviation": 0.33, "sites": 6}, "notes_on_hse06": ["At 3 of the 6 sites a carrier lies mainly on the film's atoms beyond the defect's first neighbours at charge 0, in a trap that the film has anyway or that the defect made.", "At 3 of the 6 sites the spin changes on the atoms beside the F, and hardly on the F itself."]}, {"charges": "0/−1", "above_valence_edge_in_hse06_ev": {"mean": 4.74, "standard_deviation": 0.29, "sites": 6}, "below_conduction_edge_in_hse06_ev": {"mean": 0.87, "standard_deviation": 0.29, "sites": 6}, "above_valence_edge_by_site_in_hse06_ev": [4.88, 4.28, 4.72, 5.04, 4.54, 5.0], "above_valence_edge_where_all_carriers_are_on_or_beside_the_defect_in_hse06_ev": {"mean": 4.77, "standard_deviation": 0.32, "sites": 2}, "above_valence_edge_in_r2scan_ev": {"mean": 3.95, "standard_deviation": 0.27, "sites": 6}, "notes_on_hse06": ["At 2 of the 6 sites a carrier lies mainly on the film's atoms beyond the defect's first neighbours at charge 0, in a trap that the film has anyway or that the defect made.", "At 2 of the 6 sites the spin changes on the atoms beside the F, and hardly on the F itself.", "At 1 of the 6 sites a carrier lies mainly on the film's atoms beyond the defect's first neighbours at charge −1, in a trap that the film has anyway or that the defect made.", "At 1 of the 6 sites a carrier lies mainly on the film's atoms beyond the defect's first neighbours at charge 0 and −1, in a trap that the film has anyway or that the defect made."]}, {"charges": "+1/−1", "above_valence_edge_in_hse06_ev": {"mean": 4.81, "standard_deviation": 0.28, "sites": 6}, "below_conduction_edge_in_hse06_ev": {"mean": 0.8, "standard_deviation": 0.22, "sites": 6}, "above_valence_edge_by_site_in_hse06_ev": [4.87, 4.26, 4.88, 4.88, 4.93, 5.07], "above_valence_edge_where_all_carriers_are_on_or_beside_the_defect_in_hse06_ev": {"mean": 4.78, "standard_deviation": 0.36, "sites": 4}, "above_valence_edge_in_r2scan_ev": {"mean": 4.01, "standard_deviation": 0.24, "sites": 6}, "notes_on_hse06": ["At 2 of the 6 sites a carrier lies mainly on the film's atoms beyond the defect's first neighbours at charge −1, in a trap that the film has anyway or that the defect made."]}], "vertical_levels": [{"from_charge": "0", "to_charge": "+1", "above_valence_edge_in_hse06_ev": {"mean": 3.6, "standard_deviation": 0.36, "sites": 2}, "below_conduction_edge_in_hse06_ev": {"mean": 2.08, "standard_deviation": 0.26, "sites": 2}, "above_valence_edge_by_site_in_hse06_ev": [null, null, 3.86, null, null, 3.35], "notes_on_hse06": ["At 4 of the 6 sites there is no value, as a carrier lay away from the defect, the orbital nearest the gap wasn't the defect's, the changed state wasn't found on it, or a calculation failed. The mean leaves such sites out."]}, {"from_charge": "−1", "to_charge": "0", "above_valence_edge_in_hse06_ev": {"mean": 4.03, "sites": 1}, "below_conduction_edge_in_hse06_ev": {"mean": 1.58, "sites": 1}, "above_valence_edge_by_site_in_hse06_ev": [null, null, null, null, null, 4.03], "notes_on_hse06": ["At 5 of the 6 sites there is no value, as a carrier lay away from the defect, the orbital nearest the gap wasn't the defect's, the changed state wasn't found on it, or a calculation failed. The mean leaves such sites out."]}], "u_by_charge_in_hse06_ev": {"0": {"mean": -0.46, "standard_deviation": 0.44, "sites": 2}}, "states_in_hse06": [{"charge": "+1", "sites_where_it_is_the_lowest_of_the_charges_tried_somewhere_in_the_gap": 6, "sites_by_unpaired_electrons": {"0": 6}, "bonds_of_the_added_F": {"Hf": {"mean_number": 2.5, "mean_length_angstrom": 2.18}}, "formation_energy_in_hse06_ev": {"mean": -3.49, "standard_deviation": 0.23, "sites": 6}, "formation_energy_in_r2scan_ev": {"mean": -2.71, "standard_deviation": 0.25, "sites": 6}}, {"charge": "0", "sites_by_where_its_carriers_lie": {"some trapped elsewhere in the film": 3, "on or beside the defect": 3}, "sites_where_it_is_the_lowest_of_the_charges_tried_somewhere_in_the_gap": 3, "sites_by_unpaired_electrons": {"1": 6}, "sites_by_element_with_most_spin": {"Hf": 6}, "the_guests_spin_and_bonds_are_of": "the 3 of these sites with no carrier elsewhere", "spin_on_the_added_F_where_the_state_has_unpaired_electrons": {"mean": 0.06, "standard_deviation": 0.02, "sites": 3}, "bonds_of_the_added_F": {"Hf": {"mean_number": 3.3, "mean_length_angstrom": 2.27}}, "formation_energy_in_hse06_ev": {"mean": 1.39, "standard_deviation": 0.33, "sites": 6}, "formation_energy_in_r2scan_ev": {"mean": 1.35, "standard_deviation": 0.28, "sites": 6}}, {"charge": "−1", "sites_by_where_its_carriers_lie": {"on or beside the defect": 4, "some trapped elsewhere in the film": 2}, "sites_where_it_is_the_lowest_of_the_charges_tried_somewhere_in_the_gap": 6, "sites_by_unpaired_electrons": {"0": 6}, "the_guests_spin_and_bonds_are_of": "the 4 of these sites with no carrier elsewhere", "bonds_of_the_added_F": {"Hf": {"mean_number": 3.0, "mean_length_angstrom": 2.24}}, "formation_energy_in_hse06_ev": {"mean": 6.14, "standard_deviation": 0.52, "sites": 6}, "formation_energy_in_r2scan_ev": {"mean": 5.3, "standard_deviation": 0.43, "sites": 6}}], "film": {"cells": 6, "atoms_in_a_cell": {"Hf": 36, "O": 72}, "atoms_of_all_its_cells_by_number_of_bonds_in_r2scan": {"Hf": {"5": 4, "6": 77, "7": 113, "8": 20, "9": 2}, "O": {"2": 9, "3": 265, "4": 152, "5": 6}}, "density_in_r2scan_rvv10_g_per_cm3": 9.64, "static_dielectric_constant_in_r2scan": 19.14, "electronic_dielectric_constant_in_r2scan": 4.52, "gap_in_hse06_ev": 5.62, "gap_in_r2scan_ev": 4.49, "cells_found_to_trap_one_hole_stably_with_nothing_added_in_hse06": "6 of 6", "level_of_that_hole_above_valence_edge_in_hse06_ev": {"mean": 1.0, "standard_deviation": 0.14, "sites": 6}, "cells_found_to_trap_one_electron_stably_with_nothing_added_in_hse06": "5 of 5", "level_of_that_electron_above_valence_edge_in_hse06_ev": {"mean": 5.04, "standard_deviation": 0.13, "sites": 5}}, "run_times": ["a batch of r²SCAN relaxations in our DFT code, 88 runs (108 atoms): 16 to 997 s each on 16 vCPUs (AMD EPYC, Intel Xeon).", "a batch of HSE06 relaxations in our DFT code, 32 runs (2 to 108 atoms): 12 to 1,497 s each on 16 vCPUs (AMD EPYC).", "a batch of HSE06 single points in our DFT code, 5 runs (108 atoms): 56 to 182 s each on 16 vCPUs (AMD EPYC)."]}